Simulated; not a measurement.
{"formula": "BaAg2SnS4", "space_group": "I222", "property": "piezoelectric response", "method": {"name": "r²SCAN, from the Berry phases and stresses of strained cells, the Born charges and the vibrations at Γ, at 0 K", "program": "dft", "known_error": "In our tests of r²SCAN on three crystals like wurtzite, d₃₃ was 2 to 20% from the measured one, and a soft crystal's coefficients, or those whose electrons' and atoms' parts largely cancel, can be much further off."}, "notes": ["The coefficients are the independent ones of one domain, in Voigt's notation, with x along a and y in the plane of a and b. e is for a held strain, and d for a free crystal.", "The values leave out spin–orbit coupling.", "The remaining notes are on the crystal's structure and ground state.", "r²SCAN puts Cu's and Ag's filled d levels too high, so such a compound's gap is typically 0.6 to 1.1 eV too narrow, and can close."], "caution": "Some of these results are doubtful; see the notes after them.", "values": {"largest_longitudinal_e_C_per_m2": 0.04, "largest_longitudinal_d_pC_per_N": 1.3, "largest_shear_d_pC_per_N": 6.6, "size_of_hydrostatic_d_pC_per_N": 0.0, "largest_longitudinal_g_mV_m_per_N": 11.9, "largest_thickness_coupling_k2_percent": 0.0, "largest_shear_thickness_coupling_k2_percent": 0.3, "largest_clamped_film_e31f_C_per_m2": 0.11, "largest_harvesting_figure_GPa": 0.1, "e_C_per_m2": {"e14": 0.03, "e25": -0.11, "e36": -0.03}, "d_pC_per_N": {"d14": 1.7, "d25": -6.6, "d36": -1.7}, "elastic_constants_GPa": {"C11": 93.5, "C12": 36.4, "C13": 28.5, "C22": 46.4, "C23": 22.8, "C33": 50.5, "C44": 14.6, "C55": 16.7, "C66": 18.8}}, "structure": {"cell": {"a": 6.862, "b": 7.232, "c": 8.188}, "sites": [["Ag", "4i", 0, 0, 0.3141], ["Ba", "2b", 0.5, 0, 0], ["Sn", "2d", 0, 0.5, 0], ["S", "8k", 0.2029, 0.3087, 0.1699]], "relaxed_in": "r²SCAN", "starting_structure": "a measured one from the Crystallography Open Database"}, "ground_state": {"method": "r²SCAN", "program": "dft", "energy_above_hull_meV_per_atom": 0, "magnetic_order": "none"}, "notes_on_the_results": {"notes": ["The longitudinal e is largest in size along (x, y, z) = (0.58, 0.58, 0.58), at −0.04 C/m². Of that, +0.29 comes from the electrons with the atoms held, and −0.33 from the atoms' shifts.", "A plate's most nearly longitudinal thickness vibration has a coupling k² of under 0.1%, however the plate is cut. A shear thickness vibration's k² is up to 0.3%, with the normal along (x, y, z) = (0.00, 0.66, 0.75).", "In a film that its substrate holds in the plane, the transverse coefficient e₃₁,f, which is the charge on its faces for a stretch in the plane, is up to 0.11 C/m² in size, with the film's normal along b. The harvesting figure e₃₁,f²/ε is up to 0.1 GPa, with the normal along (x, y, z) = (0.46, 0.78, 0.42), where the film's relative permittivity is 13.2.", "In size, the largest longitudinal d is 1.3 pC/N, along (x, y, z) = (0.58, 0.58, 0.58). The largest voltage coefficient g of a plate with electrodes on its faces, which is d over the free crystal's permittivity, both along its normal, is 11.9 mV m/N, along (x, y, z) = (0.58, 0.53, 0.61). The largest shear coefficient of any cut is 6.6 pC/N in size, with the field along b, and the shear in the plane normal to the field. The crystal isn't polar, so an equal pressure on all sides gives no polarisation.", "The electrons' and the atoms' parts largely cancel, so e and the figures that follow from it are rough."]}, "run_times": {"this_property": ["r²SCAN DFPT Γ-point phonons, permittivity and Born charges with their ground state (8 atoms, 5×5×5 k-mesh, 6×6×6 k-mesh for the field's response in a reduced basis): 7.7 min on 16 vCPUs (Intel Xeon).", "r²SCAN single point with Berry-phase polarisation, 7 runs (8 atoms, 5×5×5 k-mesh): 22 to 78 s each on 4 vCPUs (Intel Xeon), summing to 4.2 min.", "Together these used 2.3 vCPU-hours."]}}